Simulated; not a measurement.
{"step": "SiH3Cl* → SiH2Cl* + H*", "face": "ScSi(010)", "about": "Part of a network of reactions for the thermal atomic layer deposition of ScSi on itself. The slab was cut from the crystal at rev-vdW-DF2's lattice (a = 3.975, b = 9.870, c = 3.658 Å), and is 7.6 Å thick, with its lowest 50% of atoms held and Sc and Si outermost. In rev-vdW-DF2 it had the lowest surface energy of 26 endings of 9 low-index faces that aren't polar, each in its smallest cell, at chemical potentials midway between those of the film's equilibria with its two neighbouring solids. In rev-vdW-DF2's tests of this slab with Cl, CO and an adatom, a finer k-mesh than the energies' moved an energy of adsorption by up to 0.01 eV (0.6%), a wider cell (where the site was the same) by 0.007 eV (0.3%), and more held layers by 0.02 eV (1.1%), where the percentages are of those energies' mean size. Its low work function can bring the program's warning of density in the vacuum, but 7.5 Å more vacuum moved the energies of HN(CH₃)₂, CH₃ and Br by at most 0.001 eV (0.1% of their binding).", "method": "Plane-wave PAW DFT in our DFT code. rev-vdW-DF2 made the structures and vibrations, from starts that learned potentials proposed, and r²SCAN+rVV10, optB88-vdW and RPBE are single points on those structures. optB88-vdW is close kin to rev-vdW-DF2, so their agreement shows little, and RPBE has no dispersion, so it binds large fragments too weakly. A star marks what is adsorbed. Each fragment is alone in its cell on a clean face, where a film that grows is crowded and rough. Energies are electronic, with no zero-point energy unless they say so. The slab is Sc32Si32, with its lowest 32 atoms held, in a cell of 1.16 nm² by 25 Å, with a dipole correction. Its k-mesh is 2×2 shifted for structures and 3×3 for energies, which are extrapolated from a Gaussian smearing of 0.2 eV. Each energy had a search for lower electronic states. rev-vdW-DF2's also tested for a magnet, and the other methods have spin only where it found one. Wavenumbers are with the slab held still, so by the reduced mass the stretch of a bond to one of its atoms is too low, by up to about half where that atom is much the lighter. Reactants and products are each at their lowest found, and apart, from runs that aren't among those timed here. For a metal complex that any cycle doses, a whole silane, H2, O2, O3 and N2O, that is only among the forms in which it lands from the gas. Free molecules and solids were relaxed in rev-vdW-DF2 too, in cells and meshes of their own, and each method has one cutoff for them and the slab. Atoms count as bonded within 1.22 times the sum of their covalent radii plus 0.1 Å, and hollows of different stacking aren't told apart.", "search": "The learned potential PET-MAD began 18 scans and 40 guesses with the bonds half made, and refined the lowest, which it also tried at 24 other places. Another learned potential climbed from 32 copies of the lowest tops. DFT tried 3 of the lowest paths, and a lower one may exist. Moves between sites and conformers are taken to be faster than the step. One calculator jumped between all these structures, which is the likely cause of any warning on its trajectory's energy.", "known_errors": ["Against 15 barriers of small molecules on Ru, Rh, Ir and NiAl, derived from measurements (three are those of functionals that match molecular beams, one of them RPBE), the mean absolute error was 0.41 eV (46% of the mean size) in rev-vdW-DF2, 0.50 (55%) in r²SCAN+rVV10, 0.35 (39%) in optB88-vdW and 0.16 (18%) in RPBE. On average rev-vdW-DF2 put the 7 from the gas 0.56 eV (77%) too low, the 5 splittings on the surface 0.29 eV (31%) too low and the 3 recombinations 0.28 eV (22%) too high. In rev-vdW-DF2, 29 differences between them of over 0.2 eV (0.87 on average) were 58% off, and 86% had the right sign. So rev-vdW-DF2 missed our pass mark (0.2 eV and 25%, with differences under 50% off and 85% right in sign). RPBE met it. Trends between faces are barely tested. No measured case had a halogen, a precursor or a large ligand, or was on Mo or a silicide.", "A random 162 steps were searched again on PET-MAD alone, about three times as hard and from another seed. In rev-vdW-DF2 its top was over 0.1 eV lower (about 14% of a typical barrier) in 24, and that much higher in 11. Only 10 of the lower ones were converged saddles that lead to the products, and those were at most 0.5 eV lower.", "As a test of the program alone, VASP made r²SCAN+rVV10 single points on the same structures for 1099 steps of smaller fragments without spin. Its barriers differed from our DFT code's by a mean 0.004 eV (0.6% of their mean size), and by at most 0.03."], "outcome": "On the lowest proposed path DFT couldn't converge this step's saddle, so the barrier is only an estimate, which may be too high or too low. The top is no stationary point: DFT relaxed it with its reacting coordinates held where PET-MAD's path was highest, and with springs on any other bond within the adsorbate that was about to part. ", "reaction_energy_eV": {"rev-vdW-DF2": -0.59, "r²SCAN+rVV10": -0.54, "optB88-vdW": -0.71, "RPBE": -0.47, "range": "0.24 eV, 42% of their mean size (0.17 eV without RPBE)", "signs": "agree"}, "in_rev-vdW-DF2": {"apart": {"SiH3Cl*": "Si to 4 Sc and 1 Si; H to 2 Sc; H to 1 Sc (×2)", "H*": "H to 2 Sc", "SiH2Cl*": "Si to 2 Sc and 1 Si; H to 1 Sc; Cl to 2 Sc"}, "at_the_top": {"bonds_to_the_slab_Å": {"Si1–Si(s)": [2.47], "Si1–Sc(s)": [2.77, 2.77, 3.21, 3.21], "H2–Sc(s)": [2.06, 2.06], "H3–Sc(s)": [2.17, 2.25], "H4–Sc(s)": [2.17, 2.25]}, "own_bonds_Å": {"Si1–H3": 1.69, "Si1–H4": 1.69, "Si1–Cl5": 2.14}, "bader_charge_e": -1.58, "bader_charges_e": {"Si1": 1.03, "H2": -0.55, "H3": -0.65, "H4": -0.65, "Cl5": -0.76}, "work_function_eV": {"clean": 2.93, "with_it": 3.82}, "d_band_centre_of_the_bonded_atoms_when_clean_eV": 1.38, "largest_move_of_a_slab_atom_Å": 0.37, "wavenumbers_cm-1": "28i 65 110 159 211 253 456 611 689 788 931 970 1053 1151 1202", "structure_Å": "Si1 0.00 0.00 1.65; H2 1.71 1.85 0.97; H3 -0.98 1.37 1.47; H4 1.45 -0.86 1.47; Cl5 0.64 0.70 3.57; Si(s) 0.26 0.28 -0.79; Sc(s) 0.09 2.82 0.13; Sc(s) -2.30 0.29 0.12; Sc(s) 0.48 -2.26 0.12; Sc(s) 2.81 0.32 0.13"}}, "doubts": ["Some of these results are doubtful; see the notes after them."], "notes_on_the_results": {"doubts": ["On PET-MAD the molecule broke as it landed in 29 of 40 tries, so it probably also has a faster way to split than this one."]}, "run_times": ["a search for a fragment's poses with the learned potential PET-MAD (69 atoms): 381 s on 16 vCPUs (Intel Xeon).", "a search for a step's saddles with the learned potential PET-MAD (69 atoms): 1,063 s on 16 vCPUs (Intel Xeon).", "rev-vdW-DF2 search for a saddle and its ends in our DFT code, with the learned potential PET-MAD choosing the steps, 2 runs (69 atoms): 786 to 3,631 s each on 16 vCPUs (AMD EPYC, Intel Xeon).", "rev-vdW-DF2 relaxation of a slab in our DFT code (64 atoms): 66 s on 16 vCPUs (Intel Xeon).", "rev-vdW-DF2 single point on a slab in our DFT code, with a search for lower electronic states, 3 runs (64 to 69 atoms): 26 to 420 s each on 16 vCPUs (AMD EPYC, Intel Xeon).", "r²SCAN+rVV10 single point on a slab in our DFT code, with a search for lower electronic states, 2 runs (64 to 69 atoms): 99 to 141 s each on 16 vCPUs (AMD EPYC).", "optB88-vdW single point on a slab in our DFT code, with a search for lower electronic states, 2 runs (64 to 69 atoms): 34 to 84 s each on 16 vCPUs (AMD EPYC, Intel Xeon).", "RPBE single point on a slab in our DFT code, with a search for lower electronic states, 2 runs (64 to 69 atoms): 39 to 48 s each on 16 vCPUs (Intel Xeon).", "searches for saddles and their ends with a learned potential, and not DFT (69 atoms): 25 s on one shared H100.", "rev-vdW-DF2 force constants of an adsorbate by finite differences in our DFT code (69 atoms): 379 s on 16 vCPUs (AMD EPYC)."]}